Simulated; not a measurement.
{"formula": "MnGaAl", "space_group": "P4_2/mmc", "property": "surface energy and work function", "of": {"face": "(0 0 1)", "terminations": ["Mn, with GaAl at 1.32 Å beneath it as cut", "GaAl, with Mn at 1.32 Å beneath it as cut"]}, "method": {"name": "r²SCAN on a slab", "program": "dft", "known_error": "In our r²SCAN tests on four faces of Fe and Ni, work functions were 0.25 to 1.0 eV too low, and Fe's mean surface energy matched measurement; other magnets' are untested."}, "notes": ["The slab was started in the crystal's magnetic order, and no other was tried at the face.", "The surface stress is rough: in our test on one face of a metal, it went from 0.8 to 1.9 N/m with the mesh and the thickness.", "The moments are sizes, for each element's outermost atoms, however deep those lie. Each is within a sphere whose radius is about 0.4 of its atom's shortest bond, so a change in that bond at the face changes the value by that alone.", "The cut breaks 10.8 Ga–Al (2.64 Å), 10.8 Mn–Al (2.52 Å), 10.8 Mn–Ga (2.52 Å) and 5.4 Mn–Mn (2.64 Å) bonds per nm², for the two new faces together.", "The slab's two sides differ, so its energy and stress are their means, and any pair of numbers is in the order of the terminations.", "The slab is bare and stoichiometric. A learned potential (PET-OMat) chose its cut and starting positions, from which r²SCAN relaxed it, with its middle held. A reconstruction may have been missed, and no other thickness was tried.", "The remaining notes are on the crystal's structure and ground state.", "r²SCAN can give a metal moments that are too large, or that the real one lacks, and can choose the wrong order."], "values": {"mean_surface_energy_J_per_m2": 1.68, "work_function_eV": [3.96, 3.76], "mean_tensile_surface_stress_averaged_over_directions_N_per_m": 1.0, "outer_atoms_move_out_from_slab_middle_A": [{"Mn": 0.17}, {"Ga": -0.09, "Al": -0.09}], "moment_within_spheres_of_topmost_atoms_μB": [{"Mn": 4.07}, {"Mn": 2.24}], "their_moment_within_spheres_in_the_crystal_μB": [{"Mn": 2.42}, {"Mn": 2.42}]}, "structure": {"cell": {"a": 4.305, "c": 5.275}, "sites": [["Mn", "2e", 0, 0, 0.25], ["Ga", "2c", 0, 0.5, 0], ["Al", "2d", 0, 0.5, 0.5]], "relaxed_in": "r²SCAN", "starting_structure": "a calculated one from the Alexandria database", "slab": {"atoms": 24, "thickness_A": 10.5, "surface_cell": {"a": 6.09, "b": 6.09, "gamma": 90.0}}}, "ground_state": {"method": "r²SCAN", "program": "dft", "energy_above_hull_meV_per_atom": 61, "magnetic_order": "antiferromagnetic"}, "notes_on_the_results": {"notes": ["Another cut of this face gives 1.74 J/m²."]}, "run_times": {"this_property": ["The learned potential PET-OMat, first guess at the structure, which DFT may not use (12 atoms): 10 s on 4 vCPUs (AMD EPYC).", "The learned potential PET-OMat, screening and relaxations of candidate slabs, 3 runs (at most 96 atoms): from 36 s (1 face) to 2.9 min (13 faces) on 16 vCPUs, summing to 5.0 min.", "r²SCAN relaxation in a fixed cell, 7 runs (spin-polarised, cell with vacuum): from 61 s (24 atoms, 36 k-points, 5 steps) to 44 min (96 atoms, 15 k-points, 14 steps) on 16 vCPUs (Intel Xeon), summing to 57 min.", "r²SCAN single point, 11 runs (spin-polarised): from 19 s (24 atoms, 81 k-points, cell with vacuum) to 17 min (96 atoms, 28 k-points, cell with vacuum) on 16 vCPUs, summing to 29 min.", "Together these used 24 vCPU-hours.", "These runs were for 7 cuts of its faces together."]}}